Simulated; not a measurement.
{"formula": "ZrGeTe4", "space_group": "Cmc2_1", "property": "an insulator's optical gap, which is its quasiparticle gap less the exciton's binding", "method": {"name": "G₀W₀ with the Wannier–Mott model, starting from the crystal as relaxed in r²SCAN+rVV10", "program": "dft", "as_run": ["Optical gap by G₀W₀, with the Wannier–Mott model in place of the Bethe–Salpeter equation, in the DFT code, from r²SCAN's states on its structure from r²SCAN+rVV10. Spin–orbit coupling, phonons and the ions' screening are left out."], "by_quantity": ["optical gap: G₀W₀ and the Wannier–Mott model, for the lowest exciton, which may be dark or indirect; estimated for the indirect exciton, with the direct one at 0.87 eV, and with the binding by the Wannier–Mott model"], "in_general": "The lowest singlet exciton's binding energy is taken off G₀W₀'s gap from r²SCAN, which copper can make 1 eV too low. Spin–orbit coupling, phonons and the ions' screening are left out. The result missed 45 measured optical gaps above 3 eV by 0.4 eV on average, against HSE06's 0.8. It was 0.3 eV too high in d⁰ and f⁰ oxides under 5 eV, probably partly because our basis is incomplete, and averaged 0.3 too low above 5 eV. The DFT code calculates the quasiparticle levels and solves the equation. Our own scripts extrapolate both in k-points and basis, subtract the binding from the gap, and use the Wannier–Mott formula for an exciton that is too wide.", "caveats": ["No parameter was fitted to measurement, but r²SCAN is G₀W₀'s usual start here because it came nearest to measured gaps in tests, which may have included this crystal."]}, "notes": ["Optical gap by G₀W₀, with the Wannier–Mott model in place of the Bethe–Salpeter equation, in the DFT code, from r²SCAN's states on its structure from r²SCAN+rVV10. Spin–orbit coupling, phonons and the ions' screening are left out."], "structure": {"cell": {"a": 4.007, "b": 16.194, "c": 11.078}, "sites": [["Zr", "4a", 0, 0.1529, 0], ["Ge", "4a", 0, 0.2716, 0.1911], ["Te", "4a", 0, 0.1208, 0.7264], ["Te", "4a", 0, 0.2217, 0.4233], ["Te", "4a", 0, 0.3994, 0.6859], ["Te", "4a", 0, 0.4815, 0.4698]], "relaxed_in": "r²SCAN+rVV10", "starting_structure": "a measured one from the Crystallography Open Database"}, "values": {"optical_gap_by_G₀W₀_and_the_Wannier–Mott_model_in_eV": "0.76 (estimated for the indirect exciton, with the direct one at 0.87 eV, and with the binding by the Wannier–Mott model)", "energy_of_the_lowest_direct_exciton_by_G₀W₀_and_the_Wannier–Mott_model_in_eV": 0.87, "excess_of_the_least_direct_gap_over_the_band_gap_by_G₀W₀_before_the_exciton_in_eV": 0.11, "binding_energy_of_the_exciton_that_the_optical_gap_counts_in_eV": "0.02 (by the Wannier–Mott model)", "band_gap_by_G₀W₀_before_the_exciton_in_eV": 0.78, "is_found_to_have_a_dark_or_weak_lowest_exciton_with_no_bright_line_within_0.4_eV_(counted_as_no_if_its_brightness_isn't_calculated)": false}, "notes_on_the_results": {"notes": ["Band gap by G₀W₀: 0.78 eV, indirect, from the zone-boundary point k = (0, 1, 0) to the zone-boundary point k = (0, 0, 0.5). The least direct gap is 0.89 eV, at the zone-boundary point k = (0, 1, 0). Here k is in the reciprocal axes of the conventional cell.", "The bands' curvature at r²SCAN's least direct gap suggests an exciton with a radius of 35 Å, too wide for the equation's k-meshes, so the equation wasn't tried. The Wannier–Mott model stands in, with r²SCAN's masses and an electronic permittivity of 13.50 by perturbation theory. It gives a binding energy of 0.02 eV. The exciton's brightness isn't calculated.", "Optical gap: 0.76 eV, with a numerical error of about 0.06 eV. That is an estimate of the indirect exciton's energy. Only the direct exciton is calculated, which lies at 0.87 eV, and the indirect one is taken to be bound as strongly. Light makes an indirect exciton only with a phonon, so absorption begins weakly.", "Spin–orbit coupling narrows r²SCAN's gap by 0.10 eV, which isn't included."], "on_the_method": {"caveats": ["The bands' curvature at r²SCAN's least direct gap suggests an exciton with a radius of 35 Å, too wide for the equation's k-meshes, so the equation wasn't tried. The Wannier–Mott model stands in, with r²SCAN's masses and an electronic permittivity of 13.50 by perturbation theory. It gives a binding energy of 0.02 eV.", "Optical gap: 0.76 eV, with a numerical error of about 0.06 eV. That is an estimate of the indirect exciton's energy."], "uncertainty_of_the_calculation": {"optical gap": "0.06 eV"}}}, "run_times": {"this_calculation": ["G₀W₀@r²SCAN quasiparticle energies with their ground state, 3 runs (12 atoms): from 47 s (3 k-points, 906 bands, 100 eV screening cutoff) to 2.8 min (10 k-points, 906 bands, 100 eV screening cutoff) on 4 vCPUs (Intel Xeon), summing to 5.2 min.", "G₀W₀@r²SCAN quasiparticle energies with their ground state, 2 runs (12 atoms): 77 s (3 k-points, 1,820 bands, 165 eV screening cutoff) and 86 s (20 k-points, 906 bands, 100 eV screening cutoff) on 16 vCPUs (AMD EPYC).", "G₀W₀@r²SCAN quasiparticle energies with their ground state (12 atoms, 3 k-points, 3,512 bands, 260 eV screening cutoff): 2.8 min on 60 vCPUs (AMD EPYC).", "r²SCAN+rVV10 single point with band energies (12 atoms, 81 k-points, bands at 10 k-points): 18 s on 4 vCPUs (AMD EPYC).", "r²SCAN single point, 2 runs (12 atoms): 9 s (24 k-points) and 18 s (120 k-points) on 4 vCPUs (AMD EPYC).", "r²SCAN single point with band energies, 2 runs (12 atoms): 24 s (81 k-points, bands at 100 k-points) and 26 s (120 k-points, bands at 53 k-points) on 16 vCPUs.", "r²SCAN single point with band energies, 3 runs (12 atoms): from 18 s (120 k-points, bands at 1 k-point) to 30 s (81 k-points, bands at 18 k-points) on 4 vCPUs, summing to 73 s.", "r²SCAN DFPT permittivity and Born charges with their ground state (12 atoms, 240 k-points, 2,400-point k-mesh for the field's response in a reduced basis): 24 min on 32 vCPUs (Intel Xeon).", "r²SCAN+SOC single point with band energies (12 atoms, 81 k-points, with a search for the band edges over many further k-points): 33 s on 16 vCPUs (AMD EPYC).", "Together these used 17 vCPU-hours."]}}